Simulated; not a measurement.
{"film": "amorphous InGaZnO₄", "defect": "an oxygen vacancy", "method": "Plane-wave PAW DFT in VASP 6.6.1, with the potentials In_d, Ga_d_GW, Zn, O and H, at 450 eV, in a periodic amorphous cell of about 72 metal atoms, made self-consistent at the one k-point (¼, ¼, ¼). Each run begins with a rough one in PBEsol, which in a charged cell gives a BRMIX warning, as it starts from neutral atoms. Every run is a single point at a structure that r²SCAN relaxed in our DFT code, in a cell that a learned potential had quenched. A defect's structure is a minimum from a search about one site. It needn't be the lowest there, nor its charge the stable one. The cell has one defect for about 100 O, and a uniform background cancels any charge. Its O are matched to the perfect film's by the least movement, which also names any vacant site, and a distance from the defect is from the nearest of that site and its H. r²SCAN and LAK are meta-GGAs, and HSE06 is a screened hybrid. A shift is a core electron's binding energy, as XPS sees it, less its element's mean in the perfect cell. An initial-state shift has no hole, and is that of the depth of r²SCAN's 1s level, for the metals too. A shift with the hole comes from the cost in total energy of taking an electron from one atom's O 1s, In 3d, Ga 2p or Zn 2p shell and out of the cell, while the valence electrons relax, without spin, and the atoms and the other core electrons are held. That cost less the 1s level's depth is set against its mean over eight O, or two atoms of that metal, drawn at random from the perfect cell, and the difference is added to the initial-state shift. A defect's cell is aligned with the perfect one on the levels of the half of the atoms that lie furthest from the defect. The atoms described are any hydroxyl's O, the nearest metal to any H on metal and, where electrons are trapped, the nearby metal or pair of metals whose spheres gain most s electrons in r²SCAN. Beside an H, those must also match the metals that hold the electrons in our DFT code. If that leaves no O or no metal, the most changed one is added, which is that within 4 Å whose 1s level the defect moves most, up or down. In, Ga and Zn count as bonded to O within 2.65, 2.35 and 2.5 Å, and to H within 2.45, 2.2 and 2.25, and H to O within 1.3.", "film's_making": "The film is modelled by 8 cubic, periodic and stoichiometric cells of 168 atoms, with no surface and no hydrogen of their own. A learned potential cooled each from a melt, at 10 K/ps from 1,900 to 700 K, at no pressure. r²SCAN relaxed the cells to zero pressure, though a cube keeps a shear stress of about 1 GPa, and aged them: it put a vacancy (neutral, and +2) or a proton at each O, or a hydride beside each metal atom, relaxed, undid that and relaxed again, and kept any form that was over 0.04 eV lower with no O–O or metal–metal bond. A wider search can still find lower ones. A sputtered or ALD film isn't made so, and its structure may differ.", "known_errors": "An initial-state shift can have the wrong sign beside a defect: in our first 450 or so defects, r²SCAN's hole added 0.4 to 1.0 eV at a hydroxyl, and took 0.3 to 1.0 eV from a metal with trapped electrons, 0.2 ± 0.1 from a hydride's metal and 0.1 ± 0.2 from an O beside a vacancy. Beside a charged defect that was alone, with no free carriers, the shifts would be roughly 0.2 eV higher for each positive charge and lower for each negative one, which can be 100% of them, and that isn't added. The few drawn atoms leave the zero of the shifts with a hole unsure by about 0.04 eV, or 8% of a shift of 0.5 eV. In five defects' cells, a cutoff of 600 eV or four k-points moved r²SCAN's shifts by at most 0.01 eV, or 2% of their mean size. Between gases, such shifts were within about 5% of those of PySCF with all electrons, though each metal had only two or three gases. No larger cell was tried, and no second code has repeated a film.", "lab_check": "Against hydroxyls' measured O 1s shifts in eight crystalline hydroxides and oxyhydroxides, r²SCAN's were 14% (0.16 eV) off on average, mostly too small, which passes our bar of 25%. LAK's and HSE06's were 12% off. In amorphous InGaZnO₄, ZnGa₂O₄ and ZnAl₂O₄, seven separations of O 1s from a metal's line, less the same in that metal's own oxide, were 92% (0.23 eV) off in r²SCAN, which misses that bar, though the sources themselves scatter by 0.1 to 0.3 eV. The shifts of metal–metal bonds in GaSe and InSe had the right sign and were 33% too small, but are too few for a test. No shift at a vacancy or a hydride was checked.", "series": "XPS shifts: oxygen vacancies in amorphous InGaZnO₄", "cell": {"name": "cell 3, site 151", "atoms_with_no_defect": "In24 Ga24 Zn24 O96", "side_Å": 12.92, "film's_density_g/cm³": 5.84}, "charge": "0", "metals_about_the_vacant_site_in_the_perfect_film": "In3Zn", "atoms_within_4_Å_of_the_defect_or_described_below,_by_their_numbers_in_this_cell,_xyz_in_Å": "the vacant site: 0.00 0.00 0.00; In 9: -0.87 0.74 -1.20; Zn 48: -1.19 -0.20 1.17; In 8: 1.74 0.32 1.43; O 162: 0.00 -0.81 -2.47; In 1: 1.26 -1.97 -1.23; O 86: 0.10 -0.53 2.64; O 136: 1.93 -1.70 0.84; O 116: 2.61 1.06 -0.37; O 148: 0.48 2.09 -2.10; O 80: -2.24 -1.87 0.95; O 96: -1.78 1.75 1.91; O 112: 1.25 2.40 1.85; O 101: -0.30 -3.38 -1.02; Ga 27: 2.12 2.49 -1.39; O 124: -2.08 2.72 -1.00; Ga 45: -1.37 -3.44 0.52; Ga 38: -0.43 3.05 2.12; O 131: -2.88 0.68 -2.33; In 20: 1.01 -2.51 2.87", "atoms": [{"line": "O 1s of atom 131", "is": "the most changed O within 4 Å", "neighbours_(and_how_many_O_each_metal_has)": "Ga at 1.86 Å (5 O), Ga at 1.88 Å (4 O), In at 2.31 Å (4 O), In at 2.42 Å (6 O)", "from_the_defect_Å": 3.77, "in_the_perfect_film": "Ga at 1.87 Å (5 O), Ga at 1.91 Å (4 O), In at 2.19 Å (5 O), In at 2.38 Å (6 O)", "moved_from_there_Å": 0.13, "initial-state_shift_in_r²SCAN_eV": 0.28, "of_which_the_change_from_the_perfect_film_eV": -0.32, "shift_with_the_hole_eV": {"r²SCAN": 0.27, "LAK": 0.27, "HSE06": 0.27}}, {"line": "In 3d of atom 9", "is": "a metal with a share of the trapped electrons", "neighbours": "O at 2.10, 2.17, 2.31 and 2.33 Å; nearest metal Zn at 2.57 Å", "from_the_defect_Å": 1.66, "in_the_perfect_film": "O at 2.05, 2.06, 2.11, 2.19 and 2.19 Å; nearest metal Ga at 2.84 Å", "moved_from_there_Å": 0.42, "s_electrons_gained_in_r²SCAN": 0.14, "initial-state_shift_in_r²SCAN_eV": 0.17, "of_which_the_change_from_the_perfect_film_eV": 0.04, "shift_with_the_hole_eV": {"r²SCAN": -0.34, "LAK": -0.33, "HSE06": -0.39}}, {"line": "Zn 2p of atom 48", "is": "a metal with a share of the trapped electrons", "neighbours": "O at 1.98, 1.99 and 2.17 Å; nearest metal In at 2.57 Å", "from_the_defect_Å": 1.68, "in_the_perfect_film": "O at 1.92, 1.97, 1.97 and 2.07 Å; nearest metal In at 3.05 Å", "moved_from_there_Å": 0.32, "s_electrons_gained_in_r²SCAN": 0.08, "initial-state_shift_in_r²SCAN_eV": 1.09, "of_which_the_change_from_the_perfect_film_eV": 0.63, "shift_with_the_hole_eV": {"r²SCAN": 0.51, "LAK": 0.5, "HSE06": 0.49}}], "other_atoms_within_4_Å": {"columns": "the atom (and its neighbours), its distance from the defect in Å, its initial-state shift in r²SCAN, and the change in that from the perfect film, in eV", "rows": ["In 8 (5 O, was 6 O) 2.28 0.28 0.42", "O 162 (In2Ga) 2.60 -0.34 0.03", "In 1 (5 O) 2.64 0.58 0.16", "O 86 (In2Zn2) 2.70 0.59 0.30", "O 136 (In3Zn) 2.71 0.36 0.24", "O 116 (InGaZn) 2.84 0.08 0.15", "O 148 (In2Ga) 3.00 -0.36 0.03", "O 80 (GaZn2) 3.07 0.36 -0.02", "O 96 (GaZn3) 3.15 0.81 -0.19", "O 112 (InGa2) 3.28 0.31 0.14", "O 101 (In2Ga) 3.54 -0.15 -0.05", "Ga 27 (4 O) 3.55 -0.32 0.10", "O 124 (InGa2Zn, was InGa2) 3.56 -0.26 -0.30", "Ga 45 (4 O) 3.73 -0.11 -0.05", "Ga 38 (4 O) 3.74 0.35 -0.03", "In 20 (6 O) 3.94 0.02 -0.03"]}, "initial-state_shifts_in_r²SCAN_of_the_cell's_95_O": {"mean_change_from_the_perfect_film_of_the_11_within_4_Å_eV": 0.0, "greatest_eV": {"here": 0.89, "at_the_same_sites_in_the_perfect_film": 1.0}, "number_over_+0.8_eV": {"here": 3, "at_the_same_sites_in_the_perfect_film": 2}}, "mean_seconds_for_one_hole_on_16_vCPUs,_with_the_last_two_starting_from_r²SCAN's_orbitals": {"the start in PBEsol": 273, "r²SCAN": 438, "LAK": 573, "HSE06": 2812}, "run_times": ["r²SCAN ground state, with core levels and field gradients, in VASP, 2 runs (167 to 168 atoms): 440 to 627 s each on 16 vCPUs (AMD EPYC).", "single points with a core hole in r²SCAN, then LAK, then HSE06, in VASP, 3 runs (167 atoms): 3,135 to 5,428 s each on 16 vCPUs (AMD EPYC, Intel Xeon).", "LAK ground state, with core levels and field gradients, in VASP (167 atoms): 810 s on 16 vCPUs (Intel Xeon).", "HSE06 ground state, with core levels and field gradients, in VASP (167 atoms): 3,030 s on 16 vCPUs (Intel Xeon)."]}